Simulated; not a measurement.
{"layers_of": "acac", "formula": "C5H7O2", "series": "Only the coverage changes.", "abbreviations": {"acac": "acetylacetonate, C5H7O2"}, "face": "Ru(0001)", "about": "Part of a network of reactions for the thermal atomic layer deposition of Ru on itself. The slab was cut from the crystal at rev-vdW-DF2's lattice (a = 2.711, c = 4.276 Å), and is 6.4 Å thick, with its lowest 50% of atoms held. In rev-vdW-DF2's tests of this slab with Cl, CO and an adatom, a finer k-mesh than the energies' moved an energy of adsorption by up to 0.01 eV (0.5%), a wider cell (where the site was the same) by 0.01 eV (0.6%), and more held layers by 0.07 eV (3.3%), where the percentages are of those energies' mean size.", "method": "Plane-wave PAW DFT in our DFT code. rev-vdW-DF2 made the structures and vibrations, from starts that learned potentials proposed, and r²SCAN+rVV10, optB88-vdW and RPBE are single points on those structures. optB88-vdW is close kin to rev-vdW-DF2, so their agreement shows little. RPBE has no dispersion, so it binds large fragments too weakly, to the slab and to each other. A star marks what is adsorbed. Energies are electronic, with no zero-point energy unless they say so. PET-MAD ran with D3 dispersion. The slab is Ru64, with its lowest 32 atoms held, in a cell of 1.02 nm² by 27.5 Å, with a dipole correction. Its k-mesh is 2×2 shifted for structures and 3×3 shifted for energies, which are extrapolated from a Gaussian smearing of 0.2 eV. Each energy had a search for lower electronic states. rev-vdW-DF2's also tested for a magnet, and the other methods have spin only where it found one. Each layer is the lowest that was found with every copy whole and touching the slab, and with no atom of the slab over about 1.8 Å from its site. It has to repeat with the cell, so an order that doesn't fit is missed. Copies may not come within bonding distance, of about 1.25 single bonds, except by metal, Si or B atoms, or as bare P. Nothing here tests a layer against breaking up, or against a compound of the film. The cell holds only a few copies, and some counts can't pack evenly in it. So where the binding jumps, and by how much, depends on the cell as well as on the ligand. ", "known_errors": ["Against 9 binding energies of H, O and small molecules on Ru, Rh and Ir, derived from measurements, the mean absolute error was 0.33 eV (29% of the mean size) in rev-vdW-DF2, 0.49 (43%) in r²SCAN+rVV10, 0.33 (29%) in optB88-vdW and 0.29 (25%) in RPBE. In rev-vdW-DF2, all of them were too strong. RPBE's error is mostly that of NH₃ and two alkanes, which it binds too weakly or not at all. In rev-vdW-DF2, 7 differences between them of over 0.2 eV (0.61 on average) were 25% off, and 100% had the right sign. So rev-vdW-DF2 missed our pass mark (0.2 eV and 25%, with differences under 50% off and 85% right in sign). Trends between faces are barely tested. No measured case had a halogen, a precursor or a large ligand, or was on Mo or a compound.", "Against the 7 densest layers seen in vacuum on Ru and Rh, the mean absolute error was 0.10 of a layer (17% of the mean size) in rev-vdW-DF2, 0.14 (23%) in r²SCAN+rVV10, 0.10 (17%) in optB88-vdW and 0.08 (14%) in RPBE. Ours end where one more molecule binds by under 30 kT, partly at assumed temperatures, and Cl's and Br's were 56% and 31% too dense in rev-vdW-DF2, though slow sticking may limit the measured ones. Against 2 measured falls of binding with coverage on Ru, the mean absolute error was 0.18 eV (41% of the mean size) in rev-vdW-DF2, 0.15 (34%) in r²SCAN+rVV10, 0.18 (40%) in optB88-vdW and 0.07 (16%) in RPBE. So rev-vdW-DF2 met our pass mark (20% in the layers, and 0.2 eV and 50% in the falls). No measured case was of a large ligand, or on Mo or a compound.", "For 42 random fragments and faces, a search twice as long from another seed differed by 0.010 eV a copy on average over 216 counts (4% of their mean change with coverage), and 0.24 at worst, where no atom of the slab had moved by over 0.8 Å. Where one had, it was 0.037 eV a copy on average over 69 counts (11% of their mean change with coverage), and 0.23 at worst.", "In 54 random cases with no spin in the narrower cells, VASP's r²SCAN+rVV10 gave the changes in a copy's mean energy with coverage within 0.011 eV of this program's on average (2.4% of their mean size), and 0.05 eV at worst."], "search": "At each count the learned potential PET-MAD began 64 to 96 relaxations, of ordered and random arrangements and of changes to the lowest. Another learned potential also ranked the lowest, with short anneals. DFT relaxed up to 5 of each count, and a lower one may exist.", "reaction": "5 CH4(g) + 2 H2O(g) → acac* + 8.5 H2(g)", "how_to_read": "A further copy's energy is the mean for those added since the row before. Structures have z from the clean slab's highest atom, and leave out H. Distances between copies leave out H.", "clean_face_in_rev-vdW-DF2": {"sides_Å": [[10.84, 0.0], [-5.42, 9.39]], "repeats_of_its_smallest_cell": 16, "work_function_eV": 5.3, "highest_atoms_Å": "Ru 0.01 1.56 -2.06; Ru -1.35 3.91 -2.06; Ru -2.70 6.26 -2.06; Ru -4.06 8.60 -2.06; Ru 2.72 1.56 -2.06; Ru 1.36 3.91 -2.06; Ru 0.01 6.26 -2.06; Ru -1.35 8.60 -2.06; Ru 5.43 1.56 -2.06; Ru 4.07 3.91 -2.06; Ru 2.72 6.26 -2.06; Ru 1.36 8.60 -2.06; Ru 8.14 1.56 -2.06; Ru 6.78 3.91 -2.06; Ru 5.43 6.26 -2.06; Ru 4.07 8.60 -2.06; Ru 1.36 0.78 0.00; Ru 0.00 3.13 0.00; Ru -1.35 5.48 0.00; Ru -2.71 7.82 0.00; Ru 4.07 0.78 0.00; Ru 2.71 3.13 0.00; Ru 1.36 5.48 0.00; Ru 0.00 7.82 0.00; Ru 6.78 0.78 0.00; Ru 5.42 3.13 0.00; Ru 4.07 5.48 0.00; Ru 2.71 7.82 0.00; Ru 9.49 0.78 0.00; Ru 8.13 3.13 0.00; Ru 6.78 5.48 0.00; Ru 5.42 7.82 0.00"}, "layers": [{"copies": 1, "per_nm²": 1.0, "each_further_copy_eV": {"rev-vdW-DF2": 3.55, "r²SCAN+rVV10": 3.91, "optB88-vdW": 3.49, "RPBE": 6.27, "range": "2.78 eV, 65% of their mean size (0.42 eV without RPBE)", "signs": "agree"}, "in_rev-vdW-DF2": {"copies_by_their_bonds": {"C to 1 Ru (×2); C to 2 Ru; O to 2 Ru (×2)": 1}, "bonds_to_the_slab_Å": {"C–Ru": "2.16 to 2.50", "O–Ru": "2.15"}, "mean_bader_charge_e": -1.05, "work_function_eV": 4.53, "largest_move_of_a_slab_atom_Å": 0.15, "structure_Å": "C 0.54 4.77 3.02; C 0.68 5.91 2.04; O -0.53 6.53 1.74; C 1.87 6.74 2.13; C 2.00 8.19 2.04; C 2.91 8.88 3.02; O 0.86 8.94 1.73"}}, {"copies": 2, "per_nm²": 2.0, "each_further_copy_eV": {"rev-vdW-DF2": 3.61, "r²SCAN+rVV10": 3.66, "optB88-vdW": 3.64, "RPBE": 6.83, "range": "3.22 eV, 73% of their mean size (0.05 eV without RPBE)", "signs": "agree"}, "mean_of_all_copies_eV": {"rev-vdW-DF2": 3.58, "r²SCAN+rVV10": 3.78, "optB88-vdW": 3.57, "RPBE": 6.55}, "in_rev-vdW-DF2": {"copies_by_their_bonds": {"C to 1 Ru; H to 1 Ru (×2); O to 1 Ru (×2)": 2}, "bonds_to_the_slab_Å": {"C–Ru": "2.19", "H–Ru": "1.92 to 1.94", "O–Ru": "2.06 to 2.07"}, "to_the_nearest_other_copy_Å": "3.00", "mean_bader_charge_e": -0.8, "work_function_eV": 3.73, "largest_move_of_a_slab_atom_Å": 0.07, "structure_Å": "C 5.44 3.40 2.62; C 5.47 4.83 2.17; O 6.66 5.37 2.06; C 4.25 5.59 2.20; C 4.20 7.03 2.16; C 2.94 7.72 2.61; O 5.27 7.78 2.05; C -1.21 5.32 2.57; C 0.05 4.64 2.15; O 1.13 5.39 2.06; C 0.11 3.20 2.22; C 1.33 2.43 2.15; C 1.29 1.00 2.58; O 2.52 2.98 2.06"}}, {"copies": 3, "per_nm²": 2.9, "each_further_copy_eV": {"rev-vdW-DF2": 4.65, "r²SCAN+rVV10": 5.28, "optB88-vdW": 4.22, "RPBE": 6.86, "range": "2.64 eV, 50% of their mean size (1.06 eV without RPBE)", "signs": "agree"}, "mean_of_all_copies_eV": {"rev-vdW-DF2": 3.94, "r²SCAN+rVV10": 4.28, "optB88-vdW": 3.79, "RPBE": 6.65}, "in_rev-vdW-DF2": {"copies_by_their_bonds": {"C to 1 Ru (×2); O to 1 Ru (×2)": 3}, "bonds_to_the_slab_Å": {"C–Ru": "2.20 to 2.24", "O–Ru": "2.05 to 2.10"}, "to_the_nearest_other_copy_Å": "2.86", "mean_bader_charge_e": -0.77, "work_function_eV": 3.1, "largest_move_of_a_slab_atom_Å": 0.15, "structure_Å": "C 4.87 1.98 4.14; C 5.45 2.02 2.75; O 5.23 3.06 2.07; C 6.34 0.97 2.30; C 7.73 1.39 2.06; C 8.81 0.53 2.67; O 8.05 2.70 2.01; C 3.33 6.53 4.14; C 3.09 6.01 2.75; O 4.10 5.69 2.08; C 1.73 5.75 2.30; C 1.41 4.33 2.06; C 0.12 3.82 2.66; O 2.38 3.41 2.01; C -2.78 5.59 4.14; C -3.11 6.06 2.75; O -3.89 5.35 2.08; C -2.65 7.36 2.29; C -3.72 8.35 2.05; C -3.52 9.72 2.67; O -5.01 7.97 2.01"}}, {"copies": 4, "per_nm²": 3.9, "each_further_copy_eV": {"rev-vdW-DF2": 5.57, "r²SCAN+rVV10": 5.95, "optB88-vdW": 5.14, "RPBE": 8.66, "range": "3.52 eV, 56% of their mean size (0.81 eV without RPBE)", "signs": "agree"}, "mean_of_all_copies_eV": {"rev-vdW-DF2": 4.34, "r²SCAN+rVV10": 4.7, "optB88-vdW": 4.12, "RPBE": 7.16}, "in_rev-vdW-DF2": {"copies_by_their_bonds": {"O to 1 Ru; O to 2 Ru": 2, "C to 1 Ru; C to 2 Ru; H to 1 Ru; O to 1 Ru (×2)": 1, "C to 1 Ru (×2); H to 1 Ru; O to 1 Ru (×2)": 1}, "bonds_to_the_slab_Å": {"C–Ru": "2.17 to 2.53", "H–Ru": "1.88 to 2.00", "O–Ru": "2.04 to 2.34"}, "to_the_nearest_other_copy_Å": "2.33 to 2.82", "mean_bader_charge_e": -0.73, "work_function_eV": 2.83, "largest_move_of_a_slab_atom_Å": 0.15, "structure_Å": "C 7.44 4.76 4.21; C 7.57 4.89 2.72; O 6.71 5.60 2.10; C 8.68 4.36 1.95; C 9.45 3.21 2.32; C 9.01 2.24 3.37; O 10.73 3.21 2.04; C 1.33 1.75 4.24; C 1.57 1.75 2.75; O 1.21 0.75 2.10; C 2.47 2.79 2.21; C 3.82 2.31 2.05; C 4.95 3.17 2.53; O 4.05 1.00 2.01; C 4.88 7.52 3.70; C 3.75 8.19 3.00; O 3.94 8.43 1.72; C 2.63 8.57 3.71; C 1.54 9.38 3.30; C 0.58 9.80 4.40; O 1.36 9.87 2.14; C 1.90 5.51 4.46; C 1.00 6.01 3.33; O 1.41 5.79 2.15; C -0.20 6.64 3.75; C -1.19 7.35 3.06; C -2.36 7.91 3.80; O -1.20 7.58 1.79"}}, {"copies": 5, "per_nm²": 4.9, "each_further_copy_eV": {"rev-vdW-DF2": 6.23, "r²SCAN+rVV10": 6.96, "optB88-vdW": 5.94, "RPBE": 7.81, "range": "1.87 eV, 28% of their mean size (1.02 eV without RPBE)", "signs": "agree"}, "mean_of_all_copies_eV": {"rev-vdW-DF2": 4.72, "r²SCAN+rVV10": 5.15, "optB88-vdW": 4.49, "RPBE": 7.29}, "in_rev-vdW-DF2": {"copies_by_their_bonds": {"O to 3 Ru": 1, "C to 1 Ru; O to 1 Ru": 1, "C to 1 Ru; H to 1 Ru; O to 1 Ru": 1, "C to 1 Ru; H to 2 Ru; O to 1 Ru (×2)": 1, "C to 2 Ru; H to 1 Ru; O to 1 Ru (×2)": 1}, "bonds_to_the_slab_Å": {"C–Ru": "2.29 to 2.47", "H–Ru": "1.85 to 2.00", "O–Ru": "2.08 to 2.31"}, "to_the_nearest_other_copy_Å": "2.77 to 3.10", "mean_bader_charge_e": -0.55, "work_function_eV": 4.27, "largest_move_of_a_slab_atom_Å": 0.09, "structure_Å": "C -1.65 3.45 6.16; C -2.05 2.48 5.07; O -2.45 1.36 5.40; C -2.01 2.82 3.65; C -1.31 3.78 3.00; C -0.35 4.78 3.56; O -1.40 3.86 1.64; C -1.97 7.36 6.65; C -2.21 7.80 5.21; O -1.85 8.95 4.88; C -2.84 6.85 4.35; C -3.09 6.90 2.98; C -3.88 5.76 2.43; O -2.73 7.84 2.16; C 5.60 2.81 6.73; C 5.67 3.22 5.27; O 6.09 4.37 4.98; C 5.22 2.23 4.34; C 5.14 2.21 2.95; C 4.52 0.98 2.38; O 5.59 3.10 2.12; C 0.18 -0.24 4.10; C 0.04 0.42 2.77; O -1.00 0.11 2.09; C 0.99 1.33 2.22; C 1.84 2.27 2.88; C 1.96 2.36 4.37; O 2.46 3.14 2.18; C 3.40 6.11 4.20; C 3.26 6.10 2.71; O 4.10 5.44 2.06; C 2.12 6.65 1.97; C 1.24 7.66 2.51; C 1.64 8.58 3.62; O 0.04 7.72 2.08"}}, {"copies": 6, "per_nm²": 5.9, "each_further_copy_eV": {"rev-vdW-DF2": 8.88, "r²SCAN+rVV10": 9.3, "optB88-vdW": 8.51, "RPBE": 12.91, "range": "4.40 eV, 44% of their mean size (0.79 eV without RPBE)", "signs": "agree"}, "mean_of_all_copies_eV": {"rev-vdW-DF2": 5.41, "r²SCAN+rVV10": 5.84, "optB88-vdW": 5.16, "RPBE": 8.22}, "in_rev-vdW-DF2": {"copies_by_their_bonds": {"H to 1 Ru; O to 1 Ru": 2, "C to 1 Ru; H to 1 Ru; O to 1 Ru (×2)": 1, "O to 1 Ru": 1, "O to 1 Ru (×2)": 1, "C to 1 Ru; H to 1 Ru; O to 1 Ru": 1}, "bonds_to_the_slab_Å": {"C–Ru": "2.23 to 2.43", "H–Ru": "1.85 to 1.96", "O–Ru": "2.02 to 2.14"}, "to_the_nearest_other_copy_Å": "2.58 to 2.77", "mean_bader_charge_e": -0.5, "work_function_eV": 4.71, "largest_move_of_a_slab_atom_Å": 0.09, "structure_Å": "C 0.03 -0.14 4.17; C 0.14 0.38 2.77; O -0.93 0.27 2.07; C 1.25 1.02 2.18; C 2.21 1.86 2.82; C 2.68 1.65 4.21; O 2.72 2.83 2.15; C 0.71 6.34 5.94; C -0.60 5.66 5.65; O -1.28 5.27 6.62; C -1.18 5.49 4.32; C -0.65 5.65 3.05; C 0.77 5.77 2.70; O -1.49 5.58 2.05; C 2.14 9.20 4.13; C 2.67 8.19 3.17; O 2.26 8.31 1.95; C 3.37 7.14 3.73; C 3.69 5.86 3.26; C 3.79 4.83 4.33; O 3.84 5.47 2.05; C 6.47 3.04 6.59; C 6.30 3.28 5.10; O 6.67 4.37 4.62; C 5.72 2.21 4.33; C 5.44 2.14 2.96; C 5.06 0.80 2.43; O 5.53 3.12 2.12; C 2.90 -1.14 6.71; C 3.32 -1.25 5.26; O 4.43 -0.79 4.91; C 2.39 -1.93 4.40; C 2.26 -2.01 3.01; C 1.16 -2.90 2.53; O 2.95 -1.37 2.12; C -0.31 2.28 6.68; C -0.10 2.86 5.29; O 0.94 3.51 5.06; C -1.16 2.69 4.34; C -1.21 2.94 2.97; C -2.56 2.94 2.38; O -0.21 3.19 2.19"}}], "denser_layers": "With 7 copies PET-MAD's relaxations left no such layer: two copies came within bonding distance (58 starts); a copy rose out of contact with the slab (5 starts); a copy broke up (1 start). DFT didn't try that count. Beyond 5 in the cell further copies bind over 3.5 eV more weakly than a lone one in rev-vdW-DF2, so those rows are forced packings. A real layer may saturate well before that.", "whether_the_methods_agree_on_further_copies": {"margin_eV": 0.05, "on_each_member's_sign": {"agree": 6, "disagree": 0}, "on_each_pair's_order": {"agree": 12, "disagree": 2, "too_close_to_tell": 1}}, "run_times": ["a search for a fragment's layers with the learned potential PET-MAD (162 atoms): 4,658 s on 16 vCPUs (AMD EPYC).", "anneals by molecular dynamics, and relaxations with a learned potential, and not DFT, 6 runs (78 to 148 atoms): 115 to 141 s each on one shared H100.", "relaxations with a learned potential, and not DFT, 6 runs (78 to 148 atoms): 1 to 4 s each on one shared H100.", "rev-vdW-DF2 relaxation of a slab in our DFT code, 27 runs (64 to 148 atoms): 29 to 423 s each on 16 vCPUs (AMD EPYC).", "rev-vdW-DF2 single point on a slab in our DFT code, with a search for lower electronic states, 8 runs (64 to 148 atoms): 17 to 578 s each on 16 vCPUs (AMD EPYC).", "r²SCAN+rVV10 single point on a slab in our DFT code, with a search for lower electronic states, 7 runs (64 to 148 atoms): 145 to 341 s each on 16 vCPUs (AMD EPYC).", "optB88-vdW single point on a slab in our DFT code, with a search for lower electronic states, 7 runs (64 to 148 atoms): 38 to 149 s each on 16 vCPUs (AMD EPYC, Intel Xeon).", "RPBE single point on a slab in our DFT code, with a search for lower electronic states, 7 runs (64 to 148 atoms): 31 to 83 s each on 16 vCPUs (AMD EPYC)."]}